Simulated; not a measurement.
{"material": "amorphous SiO₂/largely crystalline HfO₂ with an oxide layer of 50% Gd and 50% Ti", "family": "dipole layers between amorphous silica and largely crystalline hafnia", "design": {"dopant": "Gd", "codopant": "Ti", "share": 50}, "added_cations_1e14_per_cm2": {"Gd": 3.63, "Ti": 3.63}, "method": "Learned potentials made this structure. NEP89 quenched the two films, and PET-MAD relaxed them, and then, with every mass set to 25 u, melted the middle of the stack at 5000 K, held it at 3200 K for 4.5 ps, cooled it to 1400 K in 9 ps and then to 100 K, and relaxed it. r²SCAN in VASP at 420 eV (PAW, Γ point, dipole correction) then relaxed it for up to 12 steps, towards 0.12 eV/Å. Atoms tagged 0 stayed where the potentials put them, and those tagged 2 moved as one body. A threshold shift is the vacuum step of a blank, which is the same stack with a layer of HfO₂, less this stack's. The learned potential is poor for open 4f shells, so it melted Y in place of Gd, and only the DFT relaxation tells the two apart. There Gd is trivalent, with its 4f electrons held in the core, so their levels are left out of the gap. Our DFT code has no PAW file of Eu, Gd or Yb with 4f in the core, so VASP calculated these cells. The undoped ones are our DFT code's.", "check_against_measurements": "This method missed its check: for six elements, differences between mean shifts were 0.32 V off, where 0.25 was allowed and predicting no change gives 0.44. That supports a large change's direction, and not its size. The other quantities are unchecked. Measured with Gd alone, in other stacks: about −0.35 V from a cap of unknown dose, though +0.11 V without the gate's silicon overlayer (Caraveo-Frescas et al., Applied Physics Letters, 2012). Measured with Ti alone, in other stacks: about +0.25 V for 1 nm of its oxide (Maeng et al., Applied Physics Letters 96, 082905, 2010).", "limits": "There is no silicon channel, gate metal or fixed charge, and the layer was put at the interface by hand. The potentials have no explicit long-range electrostatics. PET-MAD's energies favour large dipoles more than r²SCAN's do, so it probably exaggerates differences between layers. The slab's free faces can set its gap. The melt's height is fixed by an assumed volume for each oxide, which the added thickness mostly repeats.", "note": "This is one small glass. Its step scatters from glass to glass by 0.6 to 1.2 V, depending on the layer, so only the mean of many is a prediction. A state's shares are of its weight inside VASP's PAW spheres, and another division would give other shares.", "zero_of_the_shifts": "The blank only adds HfO₂ to HfO₂, which should shift nothing, yet its vacuum step lies 0.26 ± 0.05 V from that of the stack with no layer, for an unknown cause. So the zero of these shifts is unsure by about that much, and those from the blank were mostly more negative than the measured ones.", "threshold_shift_of_all_cells_V": {"mean": -0.309, "standard_error": 0.072, "cells": 126, "mean_from_the_stack_with_no_layer": -0.04}, "r2SCAN": {"vacuum_step_hafnia_less_silica_eV": -2.122, "slab_gap_eV": 3.465, "highest_filled_state_shares": {"Si": 0.0, "O": 0.95, "Hf": 0.01, "Ti": 0.02, "Gd": 0.01}, "lowest_empty_state_shares": {"Si": 0.0, "O": 0.16, "Hf": 0.72, "Ti": 0.12, "Gd": 0.0}, "threshold_shift_V": 0.881, "largest_force_left_eV_per_angstrom": 0.109, "dopants": {"Gd": {"effective_coordination_number": 5.51, "oxygen_bond_angstrom": 2.303, "share_of_its_oxygens_on_Si": 0.5, "share_of_its_oxygens_on_Hf": 0.5}, "Ti": {"effective_coordination_number": 4.05, "oxygen_bond_angstrom": 1.863, "share_of_its_oxygens_on_Si": 0.5, "share_of_its_oxygens_on_Hf": 0.5}}, "Si_O_Si_bridges": 38, "oxygens_on_one_Si": 20, "O_O_bonds": 0}, "structure_from_the_learned_potentials": {"cell_angstrom": [10.5, 10.5, 29.0], "elements": "Si Si O O O O Si Si O Si Si Si O O Si O O O O O Si Si Si O Si Si O O Si Si O Si O O O O O Si Si O O O O O O O O O O O Si O Si O O O Si O O O Si O O O O O O O O Si Si O O O O O Hf Hf Hf O O O Hf O O O O O Hf O Hf O Hf O O O O Hf O O Hf O Hf Hf Hf O O Hf Hf O Hf O O O O O Hf O O O O O Hf Hf Hf O Hf O Hf O O O O O O Hf O O O O O Hf O Hf Ti O Gd O Gd O Ti Gd Gd O O O O Ti O Ti O O O O O O", "tags": "1110111010001000001010101001111100010000111001100100101001011110011001011121111112121222212121211222122211121122221211122121211222111122222211211111111111111111111111", "positions_angstrom": [[1.413, 6.125, 14.879], [8.21, 0.964, 9.086], [1.991, 5.763, 9.491], [2.651, 1.291, 7.114], [2.853, 9.32, 16.142], [8.49, 6.996, 12.267], [4.549, 9.064, 12.26], [8.625, 1.405, 6.004], [5.122, 5.143, 13.291], [2.862, 2.906, 7.044], [1.826, 6.92, 8.397], [10.411, 3.842, 5.954], [3.57, 8.757, 13.533], [6.499, 3.457, 7.277], [7.624, 4.631, 7.322], [4.256, 3.054, 6.123], [7.015, 5.874, 6.498], [8.949, 10.359, 5.582], [5.383, 10.438, 12.65], [7.37, 8.236, 5.456], [0.211, 0.235, 10.845], [3.783, 0.12, 7.151], [2.396, 4.211, 9.768], [3.461, 9.398, 6.12], [7.39, 8.043, 11.663], [7.291, 8.768, 8.662], [8.755, 1.414, 7.647], [9.185, 4.008, 11.058], [0.142, 3.218, 11.204], [7.782, 3.909, 10.174], [0.957, 3.403, 9.836], [4.005, 8.91, 15.099], [2.096, 7.242, 5.251], [6.136, 8.044, 7.772], [7.091, 1.838, 5.518], [3.255, 4.016, 11.075], [9.135, 4.276, 6.867], [0.604, 6.722, 5.738], [6.324, 7.329, 6.308], [3.176, 3.6, 8.502], [3.545, 9.159, 19.327], [0.239, 6.979, 14.063], [7.674, 2.322, 9.804], [7.843, 4.937, 8.885], [9.776, 2.42, 5.372], [7.476, 8.003, 10.056], [1.679, 8.331, 9.191], [1.421, 3.504, 6.537], [3.222, 7.095, 7.574], [8.522, 6.557, 16.747], [3.409, 7.758, 6.096], [8.639, 8.682, 7.703], [8.924, 5.571, 17.894], [4.869, 7.239, 5.587], [3.599, 9.081, 10.975], [10.0, 7.893, 5.473], [8.78, 8.806, 6.054], [1.654, 0.23, 10.088], [7.026, 10.352, 8.91], [5.8, 7.989, 12.094], [6.314, 4.116, 12.81], [3.936, 2.546, 20.152], [0.732, 4.035, 12.457], [5.224, 0.85, 6.927], [3.758, 9.966, 8.612], [5.27, 9.954, 15.08], [6.635, 4.357, 11.211], [0.204, 5.249, 5.118], [0.657, 6.54, 7.355], [2.667, 9.517, 9.723], [5.748, 2.313, 6.405], [9.437, 0.236, 9.838], [0.866, 9.617, 20.228], [6.732, 3.028, 20.187], [7.838, 2.561, 23.877], [7.96, 4.276, 18.183], [1.849, 5.854, 18.279], [3.41, 2.622, 16.804], [4.945, 7.623, 19.712], [6.11, 5.963, 20.265], [9.338, 2.698, 16.334], [2.589, 6.065, 23.871], [9.753, 8.624, 13.305], [10.28, 2.564, 23.82], [8.937, 6.156, 19.453], [7.84, 6.059, 23.872], [2.582, 9.564, 23.874], [10.234, 7.816, 21.863], [8.985, 7.813, 23.45], [9.832, 2.591, 19.949], [6.398, 9.56, 22.35], [10.433, 5.003, 17.728], [8.986, 0.81, 23.452], [1.043, 6.195, 20.205], [7.511, 4.307, 22.06], [7.577, 0.759, 14.719], [10.26, 9.816, 14.654], [3.732, 0.812, 23.45], [4.984, 0.811, 21.865], [7.513, 0.808, 22.064], [9.91, 0.592, 19.604], [4.985, 7.81, 21.863], [3.732, 7.814, 23.447], [3.735, 4.313, 23.452], [10.282, 7.808, 19.803], [5.968, 9.504, 20.262], [2.69, 5.97, 13.917], [1.149, 6.066, 22.344], [2.092, 9.641, 17.937], [8.808, 9.319, 19.719], [6.398, 6.06, 22.349], [7.512, 7.812, 22.062], [4.984, 4.311, 21.867], [10.236, 0.812, 21.864], [3.089, 0.949, 18.13], [10.281, 6.065, 23.817], [8.528, 4.003, 20.135], [1.977, 6.456, 16.347], [3.228, 1.706, 13.824], [2.262, 7.816, 22.056], [2.264, 0.815, 22.058], [7.902, 9.271, 16.824], [6.398, 2.558, 22.35], [7.181, 9.809, 18.559], [1.146, 9.565, 22.345], [0.384, 0.232, 17.894], [4.915, 4.202, 19.701], [10.276, 9.565, 23.819], [1.149, 2.564, 22.347], [2.587, 2.564, 23.876], [6.137, 5.554, 15.901], [6.064, 7.99, 18.105], [3.662, 4.138, 15.428], [5.042, 3.556, 17.86], [5.023, 9.56, 23.817], [8.986, 4.309, 23.447], [5.029, 2.56, 23.824], [5.031, 6.064, 23.823], [7.834, 9.561, 23.882], [2.263, 4.314, 22.06], [3.739, 5.995, 19.152], [6.837, 7.495, 16.22], [10.235, 4.31, 21.862], [4.407, 0.655, 19.683], [4.877, 1.368, 14.066], [1.551, 2.183, 16.014], [2.922, 3.855, 13.126], [5.819, 0.819, 18.339], [9.392, 0.43, 16.17], [0.522, 4.703, 15.006], [0.435, 3.492, 16.455], [6.856, 2.537, 17.13], [9.454, 5.188, 13.223], [8.356, 0.992, 18.291], [0.194, 9.447, 11.804], [0.981, 7.873, 18.219], [7.648, 4.27, 13.673], [6.89, 9.891, 13.919], [7.561, 8.264, 14.499], [4.591, 5.625, 15.003], [5.14, 1.973, 15.816], [4.736, 7.525, 15.548], [7.965, 9.464, 12.313], [2.151, 3.927, 17.8], [5.592, 2.683, 13.013], [0.049, 1.662, 11.619]]}, "structure_after_r2SCAN": {"cell_angstrom": [10.5, 10.5, 29.0], "elements": "Si Si O O O O Si Si O Si Si Si O O Si O O O O O Si Si Si O Si Si O O Si Si O Si O O O O O Si Si O O O O O O O O O O O Si O Si O O O Si O O O Si O O O O O O O O Si Si O O O O O Hf Hf Hf O O O Hf O O O O O Hf O Hf O Hf O O O O Hf O O Hf O Hf Hf Hf O O Hf Hf O Hf O O O O O Hf O O O O O Hf Hf Hf O Hf O Hf O O O O O O Hf O O O O O Hf O Hf Ti O Gd O Gd O Ti Gd Gd O O O O Ti O Ti O O O O O O", "tags": "1110111010001000001010101001111100010000111001100100101001011110011001011121111112121222212121211222122211121122221211122121211222111122222211211111111111111111111111", "positions_angstrom": [[1.332, 6.366, 14.907], [8.199, 0.977, 9.088], [1.974, 5.765, 9.487], [2.651, 1.291, 7.114], [2.746, 9.637, 16.195], [8.375, 7.131, 12.365], [4.453, 9.226, 12.304], [8.625, 1.405, 6.004], [5.125, 5.401, 13.255], [2.862, 2.906, 7.044], [1.826, 6.92, 8.397], [10.411, 3.842, 5.954], [3.481, 8.945, 13.591], [6.499, 3.457, 7.277], [7.624, 4.631, 7.322], [4.256, 3.054, 6.123], [7.015, 5.874, 6.498], [8.949, 10.359, 5.582], [5.254, 10.628, 12.674], [7.37, 8.236, 5.456], [0.176, 0.272, 10.869], [3.783, 0.12, 7.151], [2.399, 4.223, 9.771], [3.461, 9.398, 6.12], [7.308, 8.162, 11.692], [7.291, 8.768, 8.662], [8.755, 1.414, 7.647], [9.164, 4.048, 11.069], [0.124, 3.26, 11.24], [7.764, 3.924, 10.18], [0.962, 3.418, 9.882], [3.88, 9.154, 15.16], [2.096, 7.242, 5.251], [6.136, 8.044, 7.772], [7.091, 1.838, 5.518], [3.249, 4.081, 11.091], [9.135, 4.276, 6.867], [0.604, 6.722, 5.738], [6.324, 7.329, 6.308], [3.176, 3.6, 8.502], [3.326, 9.547, 19.376], [0.162, 7.182, 14.064], [7.662, 2.338, 9.808], [7.843, 4.937, 8.885], [9.776, 2.42, 5.372], [7.409, 8.038, 10.09], [1.676, 8.338, 9.187], [1.421, 3.504, 6.537], [3.222, 7.095, 7.574], [8.328, 7.08, 17.014], [3.409, 7.758, 6.096], [8.639, 8.682, 7.703], [8.757, 5.975, 18.04], [4.869, 7.239, 5.587], [3.535, 9.152, 11.006], [10.0, 7.893, 5.473], [8.78, 8.806, 6.054], [1.612, 0.247, 10.095], [7.026, 10.352, 8.91], [5.728, 8.171, 12.171], [6.227, 4.253, 12.804], [3.721, 2.946, 20.182], [0.703, 4.077, 12.503], [5.224, 0.85, 6.927], [3.758, 9.966, 8.612], [5.187, 10.151, 15.135], [6.595, 4.371, 11.202], [0.204, 5.249, 5.118], [0.657, 6.54, 7.355], [2.638, 9.547, 9.714], [5.748, 2.313, 6.405], [9.419, 0.252, 9.849], [0.627, 10.01, 20.32], [6.501, 3.451, 20.268], [7.549, 2.975, 23.944], [7.802, 4.672, 18.293], [1.657, 6.247, 18.32], [3.286, 2.982, 16.883], [4.721, 8.024, 19.768], [5.857, 6.378, 20.352], [9.197, 3.038, 16.429], [2.299, 6.48, 23.938], [9.631, 8.785, 13.385], [9.99, 2.978, 23.887], [8.78, 6.498, 19.623], [7.551, 6.474, 23.94], [2.292, 9.979, 23.942], [9.944, 8.231, 21.931], [8.695, 8.227, 23.517], [9.647, 2.981, 20.018], [6.108, 9.975, 22.417], [10.259, 5.419, 17.791], [8.696, 1.224, 23.519], [0.85, 6.61, 20.276], [7.221, 4.722, 22.128], [7.411, 1.055, 14.591], [10.099, 10.003, 14.726], [3.442, 1.226, 23.517], [4.694, 1.225, 21.933], [7.224, 1.223, 22.131], [9.715, 0.979, 19.63], [4.695, 8.224, 21.93], [3.442, 8.228, 23.514], [3.445, 4.727, 23.519], [10.113, 8.211, 19.87], [5.733, 9.902, 20.341], [2.624, 6.152, 13.974], [0.859, 6.48, 22.411], [1.928, 10.02, 17.947], [8.62, 9.684, 19.731], [6.109, 6.474, 22.416], [7.222, 8.226, 22.129], [4.694, 4.725, 21.934], [9.946, 1.226, 21.932], [2.914, 1.314, 18.182], [9.991, 6.479, 23.884], [8.322, 4.385, 20.243], [1.802, 6.789, 16.386], [3.11, 1.824, 14.009], [1.972, 8.23, 22.123], [1.974, 1.229, 22.126], [7.617, 9.737, 16.855], [6.108, 2.972, 22.417], [6.969, 10.191, 18.642], [0.856, 9.98, 22.412], [0.203, 0.584, 17.94], [4.692, 4.604, 19.759], [9.986, 9.98, 23.887], [0.859, 2.978, 22.414], [2.297, 2.979, 23.943], [6.152, 5.916, 15.874], [5.862, 8.39, 18.183], [3.691, 4.406, 15.472], [4.882, 3.966, 17.929], [4.733, 9.975, 23.885], [8.696, 4.723, 23.515], [4.739, 2.975, 23.891], [4.741, 6.479, 23.89], [7.544, 9.975, 23.95], [1.973, 4.728, 22.128], [3.533, 6.401, 19.197], [6.672, 7.905, 16.288], [9.945, 4.724, 21.929], [4.19, 1.04, 19.752], [4.784, 1.551, 14.219], [1.452, 2.536, 16.091], [2.923, 3.982, 13.17], [5.632, 1.222, 18.475], [9.194, 0.754, 16.145], [0.425, 4.956, 15.06], [0.311, 3.827, 16.571], [6.72, 2.911, 17.241], [9.403, 5.281, 13.229], [8.162, 1.367, 18.385], [0.128, 9.528, 11.882], [0.838, 8.264, 18.294], [7.573, 4.322, 13.662], [6.799, 10.112, 13.845], [7.501, 8.528, 14.562], [4.59, 5.895, 14.971], [5.008, 2.204, 15.959], [4.582, 7.767, 15.648], [7.888, 9.61, 12.289], [1.996, 4.315, 17.836], [5.328, 2.93, 13.098], [0.001, 1.704, 11.636]]}, "run_times": ["melt and quench of 2 cells with the learned potential PET-MAD, 64 runs (166 atoms): 3,699 to 5,642 s each on 4 vCPUs (AMD EPYC).", "r²SCAN relaxation in VASP, 128 runs (166 atoms): 1,316 to 18,866 s each on 16 vCPUs (AMD EPYC, Intel Xeon).", "HSE06 single point in VASP, 4 runs (166 atoms): 1,279 to 2,992 s each on 16 vCPUs (AMD EPYC, Intel Xeon)."]}